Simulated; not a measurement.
{"material": "amorphous Ni₆₈Si₂₇W₅", "nominal_atomic_percent": {"Ni": 68.0, "Si": 27.0, "W": 5.0}, "how_its_cells_were_made": "The learned potential PET-MAD-S 1.6 cooled 6 melts of about 100 atoms (starting temperature 1800 to 1900 K) at 20 to 63 K/ps, with its pressure corrected to DFT's, to 45% of their starting temperature, and then to 300 K in a few ps. VASP, in r²SCAN at one k-point, without spin, then relaxed each glass's atoms and volume at 0 K. So fast a quench leaves more disorder than a real glass has, and the composition may really crystallise or unmix.", "cell": "Number 4 of 6. One cell's values scatter about the glass's.", "atoms_in_the_cell": {"Ni": 68, "Si": 27, "W": 5}, "structure": {"method": "A learned potential's quench, relaxed in r²SCAN by VASP.", "cubic_cell_side_angstrom": 10.359, "positions_angstrom": {"Ni": [[3.57, 0.73, 9.67], [8.67, 4.4, 0.74], [7.07, 1.12, 4.59], [5.44, 4.52, 4.41], [7.35, 6.7, 0.5], [7.51, 6.76, 8.45], [0.2, 6.77, 5.81], [5.46, 8.66, 3.15], [3.46, 6.43, 8.16], [1.0, 5.82, 3.63], [0.89, 1.58, 2.78], [3.33, 7.31, 0.14], [1.52, 10.17, 8.57], [7.0, 0.09, 2.11], [8.77, 2.36, 9.64], [7.35, 9.15, 7.59], [2.32, 5.56, 5.86], [6.22, 2.66, 2.82], [3.49, 9.51, 4.29], [10.27, 9.17, 10.17], [4.7, 1.29, 5.27], [6.77, 1.04, 7.01], [10.27, 4.17, 9.14], [3.06, 0.01, 2.05], [9.74, 8.97, 5.62], [7.81, 3.67, 4.57], [8.45, 6.21, 4.45], [2.04, 3.11, 9.85], [9.23, 0.04, 3.59], [5.59, 4.96, 8.44], [9.64, 8.06, 7.9], [5.15, 1.41, 0.98], [7.0, 5.11, 6.43], [1.16, 10.03, 4.34], [3.17, 4.18, 8.0], [3.58, 3.4, 5.77], [1.9, 3.71, 2.05], [9.28, 5.43, 7.29], [0.5, 0.75, 6.55], [7.64, 8.84, 4.38], [1.19, 0.88, 0.4], [9.79, 3.93, 2.9], [8.67, 8.69, 1.63], [4.66, 1.99, 7.59], [4.05, 5.02, 0.02], [9.82, 2.14, 4.88], [5.56, 7.43, 7.27], [1.47, 7.76, 8.94], [3.84, 8.75, 8.62], [2.87, 5.88, 1.98], [3.69, 2.45, 3.29], [3.85, 6.8, 4.09], [6.61, 2.64, 8.79], [1.07, 7.58, 1.33], [2.41, 1.86, 7.7], [6.26, 4.06, 0.44], [5.21, 6.66, 1.67], [7.04, 0.3, 9.87], [9.2, 6.35, 2.12], [3.42, 7.89, 6.21], [9.1, 0.26, 8.38], [3.26, 10.24, 6.7], [1.8, 5.54, 9.95], [10.16, 8.02, 3.51], [7.09, 5.04, 2.6], [9.18, 0.8, 1.16], [6.13, 6.93, 4.89], [1.43, 3.44, 4.41]], "Si": [[1.83, 7.8, 4.54], [4.6, 5.59, 6.29], [2.98, 2.05, 1.18], [8.64, 0.39, 6.03], [3.39, 8.09, 2.28], [5.39, 6.97, 9.59], [0.38, 1.78, 8.71], [3.16, 4.68, 3.89], [0.48, 9.72, 2.09], [6.1, 2.99, 6.03], [5.37, 10.28, 8.37], [9.84, 4.59, 5.1], [7.88, 4.59, 8.95], [0.03, 2.81, 0.9], [7.29, 2.13, 0.87], [2.36, 9.28, 0.13], [7.18, 7.31, 2.73], [4.82, 4.4, 2.14], [4.45, 3.0, 9.56], [2.32, 1.46, 5.19], [0.57, 5.29, 1.37], [1.34, 8.8, 6.83], [1.13, 5.84, 7.82], [5.13, 0.55, 3.22], [8.5, 2.07, 3.01], [8.09, 8.67, 9.74], [8.0, 7.41, 6.29]], "W": [[0.96, 3.48, 6.81], [5.17, 9.23, 0.6], [8.71, 2.87, 7.06], [9.69, 6.57, 9.88], [5.57, 9.34, 5.7]]}}, "density": {"method": "The volume that VASP's r²SCAN gave after the learned potential's quench.", "known_error": "Against 31 measured amorphous metals it was 3% high on average, and its root-mean-square error in a change was 9%.", "g_per_cm3": 8.47}, "resistivity": {"method": "Calculated by the Kubo–Greenwood formula, in r²SCAN without spin, by our plane-wave PAW DFT code, at 500 eV on a shifted 3×3×3 mesh. The formula's delta function is broadened to a half-width of 0.1 eV at 1/e of its height. The conductivity is averaged over the axes. The structure is VASP's relaxed one, with no thermal motion, so the temperature enters only by the Fermi function. Spin–orbit coupling, localisation beyond the cell, and a real sample's impurities, voids and surfaces are left out.", "known_error": "It narrowly missed our bar on 93 measured amorphous metals with under 40% of Mn, Fe and Co. It was about 10% low on average, and the root-mean-square error of the logarithm was 26% (32% among films), against 53% for one constant. By a split made afterwards, the 71 that are based on transition metals give 21% against 28%, with 83% of clearly different pairs in the right order, where our bar is 85%. All ten that measure over 300 µΩ cm came out at 0.4 to 0.7 of that. Only one of the 93 held nitrogen, and none was a boride or phosphide of an early transition metal.", "at_300_k_microohm_cm": 130.0, "at_other_broadenings_microohm_cm": {"0.05 eV": 132.0, "0.2 eV": 130.0, "0.4 eV": 134.0}, "notes_on_the_results": {"cautions": ["Among the checked alloys that were calculated at 100 to 200 µΩ cm, one constant did as well as this method (22%), so a small difference from another such alloy may not be real."]}}, "density_of_states": {"method": "Our sums over the same levels, in r²SCAN without spin, by our plane-wave PAW DFT code, each broadened by exp(−x²/s²) with s = 0.15 eV, and counting both spins.", "known_error": "It wasn't checked against measurements. A measured Sommerfeld coefficient is larger than the bare one, by the electrons' coupling to vibrations and spins.", "at_the_fermi_level_per_ev_and_atom": 0.64}, "run_times": ["r²SCAN ground state and Kubo–Greenwood sums in our DFT code (100 atoms): 125 s on 16 vCPUs (AMD EPYC)."]}